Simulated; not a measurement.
{"formula": "BaCa(O2)2", "space_group": "P-1", "property": "refractive index and optical absorption", "method": {"name": "r²SCAN by independent particles, moved to HSE06's gap, without excitons, local fields, phonons or spin–orbit coupling", "program": "dft", "known_error": "In our tests on 54 crystals with direct gaps over 1.2 eV, it missed the refractive index measured below the gap by 3% on average, while Abbe numbers were about a quarter too high, and absorption near the edge was often only half the measured."}, "notes": ["Local fields, which are strong in a molecule or a molecular ion, would lower the index most along its bonds, and can halve the birefringence.", "Coordinates of k are in the reciprocal axes of the conventional cell.", "The remaining notes are on the crystal's structure and ground state.", "The gap in r²SCAN is typically 20 to 30% too narrow, by our tests."], "structure": {"cell": {"a": 3.963, "b": 4.114, "c": 5.643, "alpha": 88.51, "beta": 87.45, "gamma": 80.05}, "sites": [["Ba", "1a", 0, 0, 0], ["Ca", "1h", 0.5, 0.5, 0.5], ["O", "2i", 0.0641, 0.1594, 0.4968], ["O", "2i", 0.4251, 0.4318, 0.8997]], "relaxed_in": "r²SCAN", "starting_structure": "a calculated one from the Open Quantum Materials Database"}, "values": {"refractive_index_at_long_wavelengths": 1.77, "electronic_permittivity": 3.14, "refractive_index_at_589_nm": 1.8, "refractive_index_at_589_nm_by_polarisation": {"at 32° from a": 1.73, "at 37° from c": 1.77, "at 38° from b": 1.88}, "birefringence_at_long_wavelengths": 0.146, "birefringence_at_589_nm": 0.156, "abbe_number": 44, "onset_of_direct_absorption_at_1_per_μm_eV": 4.96, "onset_above_band_gap_eV": 0.32, "onset_of_direct_absorption_at_10_per_μm_eV": 5.49, "direct_absorption_at_589_nm_per_μm": 0, "efficiency_of_an_ideal_solar_cell_0.5_μm_thick_by_direct_absorption_percent": 0.0}, "ground_state": {"method": "r²SCAN", "program": "dft", "energy_above_hull_meV_per_atom": 72, "magnetic_order": "none"}, "notes_on_the_results": {"notes": ["Every transition is moved up by 1.53 eV, which makes the least direct gap 4.64 eV, as in HSE06. That is also its band gap.", "The transition across r²SCAN's least direct gap, at the zone-boundary point k = (0, 0.5, 0.5), is weak: its Kane energy 2|p|²/m is 0.09 eV, as a mean over polarisations. No transition at that point up to 3.0 eV higher has a mean Kane energy of 1 eV.", "Direct absorption that is under 1 per μm, but can still matter in a thick piece, begins at the least direct gap of 4.64 eV.", "Some polarisation reaches 1 per μm at 4.92 eV, and at 5.18 eV all of them do, a spread of 0.26 eV. The first polarisation lies at 40° from c and the last at 20° from a, 76° apart.", "Up to 12 eV, the mean ε₂, smoothed, has peaks of 2.7 at 8.8 eV and 4.7 at 11.6 eV.", "The onsets share the error of HSE06's gap. In our tests on crystals other than halides to which it gave 4 to 6 eV, HSE06 missed 14 measured band gaps by 0.4 eV on average, nearly always too narrow, and 28 edges of absorption by as much, either way."]}, "run_times": {"this_property": ["HSE06 single point with band energies (6 atoms, 60 k-points, bands at 8 k-points): 6 s on 16 vCPUs (AMD EPYC).", "r²SCAN single point with independent-particle optics, 2 runs (6 atoms, 196 k-points): 10 s (1 k-point for the optics, 21 empty bands) and 4.2 min (30 empty bands) on 4 vCPUs (AMD EPYC).", "Together these used 19 vCPU-minutes."]}}